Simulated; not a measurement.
{"step": "Al(N(CH3)2)F* → Al(N(CH3)2)* + F*", "face": "Al₃Ta(110)", "about": "Part of a network of reactions for the thermal atomic layer deposition of Al3Ta on itself. The slab was cut from the crystal at rev-vdW-DF2's lattice (a = 3.846, c = 8.550 Å), and is 8.1 Å thick, with its lowest 57% of atoms held and Al outermost. In rev-vdW-DF2 it had the lowest surface energy of 23 endings of 9 low-index faces that aren't polar, each in its smallest cell, at chemical potentials midway between those of the film's equilibria with its two neighbouring solids. In rev-vdW-DF2's tests of this slab with Cl, CO and an adatom, a finer k-mesh than the energies' moved an energy of adsorption by up to 0.01 eV (0.7%), a wider cell (where the site was the same) by 0.01 eV (0.6%), and more held layers by 0.04 eV (2.3%), where the percentages are of those energies' mean size.", "method": "Plane-wave PAW DFT in our DFT code. rev-vdW-DF2 made the structures and vibrations, from starts that learned potentials proposed, and r²SCAN+rVV10, optB88-vdW and RPBE are single points on those structures. optB88-vdW is close kin to rev-vdW-DF2, so their agreement shows little, and RPBE has no dispersion, so it binds large fragments too weakly. A star marks what is adsorbed. Each fragment is alone in its cell on a clean face, where a film that grows is crowded and rough. Energies are electronic, with no zero-point energy unless they say so. The slab is Al66Ta18, with its lowest 48 atoms held, in a cell of 1.40 nm² by 25 Å, with a dipole correction. Its k-mesh is 2×2 shifted for structures and 3×3 for energies, which are extrapolated from a Gaussian smearing of 0.2 eV. Each energy had a search for lower electronic states. rev-vdW-DF2's also tested for a magnet, and the other methods have spin only where it found one. Wavenumbers are with the slab held still, so by the reduced mass the stretch of a bond to one of its atoms is too low, by up to about half where that atom is much the lighter. Reactants and products are each at their lowest found, and apart, from runs that aren't among those timed here. Atoms count as bonded within 1.22 times the sum of their covalent radii plus 0.1 Å, and hollows of different stacking aren't told apart.", "search": "The learned potential PET-MAD began 18 scans and 40 guesses with the bonds half made, and refined the lowest, which it also tried at 24 other places. Another learned potential climbed from 32 copies of the lowest tops. DFT tried 4 of the lowest paths, and a lower one may exist. Moves between sites and conformers are taken to be faster than the step. One calculator jumped between all these structures, which is the likely cause of any warning on its trajectory's energy.", "known_errors": ["Against 15 barriers of small molecules on Ru, Rh, Ir and NiAl, derived from measurements (three are those of functionals that match molecular beams, one of them RPBE), the mean absolute error was 0.41 eV (46% of the mean size) in rev-vdW-DF2, 0.50 (55%) in r²SCAN+rVV10, 0.35 (39%) in optB88-vdW and 0.16 (18%) in RPBE. On average rev-vdW-DF2 put the 7 from the gas 0.56 eV (77%) too low, the 5 splittings on the surface 0.29 eV (31%) too low and the 3 recombinations 0.28 eV (22%) too high. In rev-vdW-DF2, 29 differences between them of over 0.2 eV (0.87 on average) were 58% off, and 86% had the right sign. So rev-vdW-DF2 missed our pass mark (0.2 eV and 25%, with differences under 50% off and 85% right in sign). RPBE met it. Trends between faces are barely tested. No measured case had a halogen, a precursor or a large ligand, or was on Mo or a silicide.", "In all 26 whole reactions that were checked against tabulated enthalpies (of metal halides, carbonyls and RuO₄), all four methods put the way from the gaseous precursor to the film too far uphill, by a mean 1.6 to 1.9 eV a molecule (47% to 57% of the mean size). Their spread doesn't show this error, and how it's shared among the steps is unknown.", "A random 162 steps were searched again on PET-MAD alone, about three times as hard and from another seed. In rev-vdW-DF2 its top was over 0.1 eV lower (about 14% of a typical barrier) in 24, and that much higher in 11. Only 10 of the lower ones were converged saddles that lead to the products, and those were at most 0.5 eV lower.", "As a test of the program alone, VASP made r²SCAN+rVV10 single points on the same structures for 1099 steps of smaller fragments without spin. Its barriers differed from our DFT code's by a mean 0.004 eV (0.6% of their mean size), and by at most 0.03."], "outcome": "The top is a saddle that was converged on DFT's forces, with a negative curvature along its mode. DFT relaxations from its two sides gave the structures before and after it. Those could stop at 0.05 eV/Å, so either may be a shelf and no true minimum.", "top_above_the_reactants_eV": {"rev-vdW-DF2": 0.87, "r²SCAN+rVV10": 1.01, "optB88-vdW": 0.87, "RPBE": 0.89, "range": "0.14 eV, 15% of their mean size (0.14 eV without RPBE)"}, "reaction_energy_eV": {"rev-vdW-DF2": 0.79, "r²SCAN+rVV10": 0.93, "optB88-vdW": 0.8, "RPBE": 0.83, "range": "0.14 eV, 17% of their mean size (0.14 eV without RPBE)", "signs": "agree"}, "rates": {"about": "By transition-state theory, at kT/h over the highest in free energy of the top and the two sides, with no tunnelling, diffusion or count of equivalent paths. Where two fragments meet, a constant is per site, and is to be multiplied by both coverages. The adsorbate's atoms vibrate harmonically on a rigid slab, with imaginary modes and those under 50 cm⁻¹ raised to that, which understates the entropy of what is loosely bound.", "°C": [200, 300, 400], "forward": {"rev-vdW-DF2_zero_point_change_to_the_top_eV": -0.02, "rev-vdW-DF2_prefactor_over_the_top_at_300_°C_per_s": "1.7e+12", "log10_rate_constant_per_s": {"rev-vdW-DF2": [3.2, 4.8, 5.9], "r²SCAN+rVV10": [1.7, 3.5, 4.8], "optB88-vdW": [3.2, 4.8, 5.9], "RPBE": [3.0, 4.6, 5.8], "range": [1.5, 1.3, 1.1], "range_without_RPBE": [1.5, 1.3, 1.1]}}, "backward": {"rev-vdW-DF2_zero_point_change_to_the_top_eV": -0.01, "rev-vdW-DF2_prefactor_over_the_top_at_300_°C_per_s": "5.5e+12", "log10_rate_constant_per_s": {"rev-vdW-DF2": [12.0, 12.1, 12.2], "r²SCAN+rVV10": [11.9, 12.0, 12.2], "optB88-vdW": [12.0, 12.1, 12.2], "RPBE": [12.2, 12.3, 12.4], "range": [0.3, 0.3, 0.2], "range_without_RPBE": [0.1, 0.1, 0.0]}}}, "in_rev-vdW-DF2": {"apart": {"Al(N(CH3)2)F*": "Al to 4 Al and 1 Ta; N to 1 Al", "Al(N(CH3)2)*": "Al to 4 Al and 1 Ta; N to 1 Al", "F*": "F to 2 Al"}, "along_the_path": {"before": {"eV_against_the_top_on_the_structures_mesh": -0.92, "parting_Al1–F11_Å": 1.69, "bonded": "Al to 4 Al and 1 Ta; N to 1 Al"}, "top": {"eV_against_the_top_on_the_structures_mesh": 0.0, "parting_Al1–F11_Å": 3.36, "bonded": "Al to 4 Al and 1 Ta; N to 1 Al; F to 1 Al"}, "after": {"eV_against_the_top_on_the_structures_mesh": -0.12, "parting_Al1–F11_Å": 3.75, "bonded": "Al to 4 Al and 1 Ta; N to 1 Al; F to 2 Al"}}, "at_the_top": {"bonds_to_the_slab_Å": {"Al1–Al(s)": [2.5, 2.7, 2.95, 2.99], "Al1–Ta(s)": [2.62], "N6–Al(s)": [2.1], "F11–Al(s)": [1.76]}, "own_bonds_Å": {"Al1–N6": 1.95, "C2–N6": 1.48, "N6–C7": 1.48}, "bader_charge_e": -1.17, "bader_charges_e": {"Al1": 0.66, "C2": 0.3, "N6": -1.5, "C7": 0.28, "F11": -0.94}, "work_function_eV": {"clean": 4.01, "with_it": 3.75}, "d_band_centre_of_the_bonded_atoms_when_clean_eV": 0.47, "largest_move_of_a_slab_atom_Å": 0.47, "wavenumbers_cm-1": "97i 79 108 110 120 180 200 234 248 259 275 341 412 466 521 884 1018 1073 1092 1132 1202 1382 1409 1413 1435 1438 1453 2890 2897 2953 2956 2963 2981", "structure_Å": "Al1 0.00 0.00 1.17; C2 -0.41 -2.31 2.96; H3 -0.10 -3.35 3.14; H4 -1.40 -2.34 2.47; H5 -0.53 -1.80 3.92; N6 0.57 -1.62 2.10; C7 1.85 -1.52 2.83; H8 2.58 -0.93 2.25; H9 1.71 -1.02 3.80; H10 2.28 -2.52 3.01; F11 -2.91 1.62 1.65; Ta(s) -0.76 -0.28 -1.32; Al(s) 1.97 -0.19 -1.07; Al(s) 0.67 -2.41 0.15; Al(s) -2.02 1.89 0.15; Al(s) 0.76 2.22 0.32"}}, "run_times": ["a search for a fragment's poses with the learned potential PET-MAD (95 atoms): 724 s on 16 vCPUs (Intel Xeon).", "a search for a step's saddles with the learned potential PET-MAD (95 atoms): 693 s on 16 vCPUs (AMD EPYC).", "rev-vdW-DF2 search for a saddle and its ends in our DFT code, with the learned potential PET-MAD choosing the steps, 2 runs (95 atoms): 884 to 1,514 s each on 16 vCPUs (AMD EPYC, Intel Xeon).", "rev-vdW-DF2 relaxation of a slab in our DFT code (84 atoms): 35 s on 16 vCPUs (AMD EPYC).", "rev-vdW-DF2 single point on a slab in our DFT code, with a search for lower electronic states, 3 runs (84 to 95 atoms): 18 to 628 s each on 16 vCPUs (AMD EPYC, Intel Xeon).", "r²SCAN+rVV10 single point on a slab in our DFT code, with a search for lower electronic states, 2 runs (84 to 95 atoms): 126 to 204 s each on 16 vCPUs (AMD EPYC).", "optB88-vdW single point on a slab in our DFT code, with a search for lower electronic states, 2 runs (84 to 95 atoms): 29 to 159 s each on 16 vCPUs (AMD EPYC, Intel Xeon).", "RPBE single point on a slab in our DFT code, with a search for lower electronic states, 2 runs (84 to 95 atoms): 28 to 36 s each on 16 vCPUs (AMD EPYC).", "searches for saddles and their ends with a learned potential, and not DFT (95 atoms): 19 s on one shared H100.", "rev-vdW-DF2 force constants of an adsorbate by finite differences in our DFT code, 2 runs (95 atoms): 674 to 847 s each on 16 vCPUs (Intel Xeon)."]}